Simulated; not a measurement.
{"formula": "Ag2WO4", "space_group": "Fd-3m", "property": "relaxed structure and ground state", "method": {"name": "optB86b-vdW", "program": "VASP 6.6.1", "in_general": "The crystal is relaxed with density functional theory in VASP, a plane-wave PAW code, using optB86b-vdW, a nonlocal van der Waals functional, with spin. DFT starts from a learned potential's guess (PET-MAD or PET-OMat) where that lies near the starting structure, and from the starting structure too where the guess goes far. A few collinear magnetic orders are tried wherever a moment survives, and the relaxation keeps the starting symmetry unless such an order lowers it. All this is at 0 K, for perfectly ordered crystals, without zero-point energy, spin–orbit coupling or a Hubbard U. VASP gives the energies, forces and stresses, and our own optimiser moves the atoms and the cell, with the stress corrected for the finite cutoff."}, "structure": {"origin_choice": 2, "cell": {"a": 9.356}, "sites": [["Ag", "16c", 0, 0, 0], ["W", "8b", 0.375, 0.375, 0.375], ["O", "32e", 0.264, 0.264, 0.264]], "relaxed_in": "optB86b-vdW", "starting_structure": "a calculated one from the Open Quantum Materials Database", "before_relaxation": {"space_group": "Fd-3m", "origin_choice": 2, "cell": {"a": 9.34}, "sites": [["Ag", "16c", 0, 0, 0], ["W", "8b", 0.375, 0.375, 0.375], ["O", "32e", 0.2635, 0.2635, 0.2635]]}}, "values": {"volume_Å3_per_atom": 14.62, "density_g_per_cm3": 7.52, "formation_energy_eV_per_atom": -1.315, "band_gap_eV": 1.59, "least_direct_gap_eV": 1.59, "magnetic_order": "none"}, "notes_on_the_results": {"notes": ["Relaxed Ag₂WO₄: space group Fd-3m, 14 atoms in the primitive cell, 14.62 Å³ per atom, 7.52 g/cm³", "Neighbours: Ag has 6 O at 2.48 Å [AgO₆ octahedron, angles 84 to 96°]. W has 4 O at 1.80 Å [WO₄ tetrahedron]. O has 1 W at 1.80 Å and 3 Ag at 2.48 Å. The shortest Ag–Ag distance is 3.31 Å and Ag–W 3.88 Å.", "Formation energy: −1.315 eV per atom, from fcc Ag (space group Fm-3m), bcc W (space group Im-3m) and O₂ molecules.", "Magnetism: no moments survive from a start with parallel spins.", "Band gap (optB86b-vdW): 1.59 eV, direct, at Γ."]}, "run_times": {"this_calculation": ["The learned potential PET-MAD, first guess at the structure, which DFT may not use (14 atoms): 17 s on 4 vCPUs (AMD EPYC).", "VASP, optB86b-vdW single point, 2 runs (14 atoms): 76 s (3×3×3 k-mesh, spin-polarised, light settings) and 86 s (5×5×5 k-mesh) on 16 vCPUs.", "The learned potential PET-OMat, finite-difference Hessian to precondition DFT's relaxation (14 atoms): 13 s on 4 vCPUs (AMD EPYC).", "VASP, optB86b-vdW relaxation (14 atoms, 3×3×3 k-mesh, 3 steps): 2.2 min on 16 vCPUs (AMD EPYC).", "VASP, optB86b-vdW single point with band energies (14 atoms, 4×4×4 k-mesh, bands at 34 k-points): 2.0 min on 16 vCPUs (AMD EPYC).", "Together these used 1.9 vCPU-hours."]}}